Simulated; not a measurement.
{"formula": "Sr8CuAu2", "space_group": "C2/m", "property": "electric field gradients and quadrupole couplings", "method": {"name": "r²SCAN", "program": "dft", "known_error": "These runs use's own PAW data, which differ from the ground state's."}, "notes": ["The gradients are for atoms at rest. Vzz is the tensor's principal value of largest size. A coupling is the size of eQVzz/h, for the isotope's tabulated quadrupole moment Q (Stone, IAEA, INDC(NDS)-0833, 2021). A site's number counts its element's sites in the structure's order.", "Spin–orbit coupling is left out, which can move the gradients at and beside Au. In our tests it moved some heavy elements' by next to nothing, and Bi's in Bi₂Se₃ by over half."], "caution": "Some of these results are doubtful; see the notes after them.", "values": {"sites": {"Sr1": {"Vzz_1e21_V_per_m2": -5.94, "asymmetry": 0.08, "isotope": "87Sr", "quadrupole_coupling_size_MHz": 43.8, "highest_NQR_line_MHz": 7.3}, "Sr2": {"Vzz_1e21_V_per_m2": -3.04, "asymmetry": 0.83, "isotope": "87Sr", "quadrupole_coupling_size_MHz": 22.4, "highest_NQR_line_MHz": 3.52}, "Sr3": {"Vzz_1e21_V_per_m2": 4.19, "asymmetry": 0.59, "isotope": "87Sr", "quadrupole_coupling_size_MHz": 30.9, "highest_NQR_line_MHz": 5.0}, "Cu": {"Vzz_1e21_V_per_m2": -1.59, "asymmetry": 0.65, "isotope": "63Cu", "quadrupole_coupling_size_MHz": 8.45, "highest_NQR_line_MHz": 4.52}, "Au": {"Vzz_1e21_V_per_m2": -10.3, "asymmetry": 0.25, "Vzz_axis": "at 81° to its shortest bond (to Sr)", "isotope": "197Au", "quadrupole_coupling_size_MHz": 136, "highest_NQR_line_MHz": 68.7}}}, "structure": {"cell": {"a": 13.49, "b": 9.695, "c": 7.524, "beta": 107.7}, "sites": [["Sr", "4i", 0.1351, 0, 0.7462], ["Sr", "4i", 0.4227, 0, 0.2334], ["Sr", "8j", 0.1472, 0.2075, 0.2542], ["Cu", "2a", 0, 0, 0], ["Au", "4i", 0.3125, 0, 0.5486]], "relaxed_in": "r²SCAN", "starting_structure": "a calculated one from the Alexandria database"}, "ground_state": {"method": "r²SCAN", "program": "dft", "energy_above_hull_meV_per_atom": null, "magnetic_order": "none", "kind_of_order_is_decided_in_this_method": false}, "notes_on_the_results": {"notes": ["By Löwdin's projections in the DFT code, Au's d orbitals hold 9.68 electrons, and dxy + dx²−y² − (dxz + dyz)/2 − dz² is −0.01, with z along the axis of Vzz. These counts move charge from anions to cations, so they compare only between sites with like neighbours, and to about 0.03 electron. A positive imbalance makes Vzz more positive, but uneven p orbitals, which aren't counted, often outweigh it.", "The gradient at Au is less sure than the known error says. Those of linear gold(I) were 11 to 38% too small, and those of square-planar gold(III) up to 1.9 mm/s off, most of all where the measured one is near zero.", "At Sr1, Sr2, Sr3 and Cu, a coarser mesh of k-points may change the gradient by up to a quarter, or by 0.04 × 10²¹ V/m² where it is small.", "Where the asymmetry is near 1, Vzz's sign and axis say little.", "The remaining notes are on the crystal's structure and ground state.", "We don't give the energy above the hull, which is in doubt."]}, "run_times": {"this_property": ["r²SCAN single point with electric field gradients (11 atoms, 441 k-points): 2.5 min on 4 vCPUs (Intel Xeon).", "r²SCAN single point with electric field gradients on a coarser k-mesh as a check (11 atoms, 196 k-points): 2.1 min on 4 vCPUs (Intel Xeon).", "r²SCAN single point (11 atoms, 196 k-points): 22 s on 16 vCPUs (AMD EPYC).", "Together these used 24 vCPU-minutes."]}}